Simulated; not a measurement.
{"formula": "Cs3Y3NpSe8", "space_group": "R-3m", "property": "Mössbauer parameters", "of": {"nucleus": "237Np"}, "method": {"name": "r²SCAN+rVV10", "program": "dft", "known_error": "In our tests its isomer shifts missed 6 measured ones by 6 mm/s on average, of a range of 92."}, "notes": ["The parameters are for atoms at rest. They are calculated with harder PAW data than usual. Velocities are for the γ ray of 59.54 keV. The coupling is eQVzz, for the ground level's tabulated quadrupole moment Q of +3886 mb (Stone, IAEA, INDC(NDS)-0833, 2021).", "The isomer shift is against NpAl₂, from the density at the nucleus by a straight line that is fitted to the measured shifts of 6 sites. So few sites, of which only one is in a metal, make the known error itself unsure. The one of Np(VI) was missed by 16 mm/s when it was left out of the fit. We haven't compared this nucleus's calculated couplings with measured ones.", "Spin–orbit coupling is left out, which can move the gradients at and beside Np. In our tests it moved some heavy elements' by next to nothing, and Bi's in Bi₂Se₃ by over half.", "The gradients are those of the magnetic state, whose order, uneven filling of the orbitals or slight distortion can give a site a gradient or an asymmetry that the structure's symmetry forbids.", "The remaining notes are on the crystal's structure and ground state.", "A partly filled 5f shell has several states in r²SCAN, and a calculation can end in one that is up to 0.1 eV per atom above the lowest, with another gap and another ranking of the magnetic orders.", "The ground state's moments on neptunium are the spins alone, without the orbital moments that spin–orbit coupling brings. The real moments on neptunium, and their order, may be quite different, or they may vanish.", "r²SCAN puts the filled 5f levels of neptunium too high and the empty ones too low, so the real gap may be much wider than r²SCAN's.", "With spin–orbit coupling a gap in r²SCAN+rVV10 is usually too narrow, so it needn't be nearer the real one than the gap without.", "r²SCAN+rVV10 can choose the wrong magnetic order, or give one to a crystal that really has none."], "values": {"sites": {"Np": {"isomer_shift_mm_per_s": -1, "quadrupole_coupling_mm_per_s": null}}}, "structure": {"cell": {"a": 8.339, "c": 25.317}, "sites": [["Cs", "9d", 0.5, 0, 0.5], ["Y", "9e", 0.5, 0, 0], ["Np", "3a", 0, 0, 0], ["Se", "6c", 0, 0, 0.2716], ["Se", "18h", 0.1649, 0.8351, 0.0614]], "relaxed_in": "r²SCAN+rVV10", "starting_structure": "a calculated one from the Alexandria database"}, "ground_state": {"method": "r²SCAN+rVV10", "program": "dft", "energy_above_hull_meV_per_atom": 1, "magnetic_order": "ferromagnetic"}, "notes_on_the_results": {"notes": ["At Np the calculation gives a quadrupole coupling eQVzz of +20.31 mm/s, from Vzz = +10.4 along c and η = 0, with Vzz in 10²¹ V/m².", "No quadrupole coupling is given as a value, since the f shell may be partly filled, and this calculation can't be relied on for which of its orbitals are filled.", "No hyperfine field is given, since at Np it usually comes mostly from the 5f electrons' orbital moment, which needs spin–orbit coupling."]}, "run_times": {"this_property": ["r²SCAN+rVV10 single point with electric field gradients (15 atoms, 84 k-points, spin-polarised, 800 eV cutoff): 19 min on 32 vCPUs (Intel Xeon)."]}}